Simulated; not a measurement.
{"material": "Cu₃Au(111) on ZrO₂-ended BaZrO₃(001) (cubic perovskite structure)", "family": "metal films on oxides and halides", "design": {"metal": "Cu3Au(111)", "substrate": "BaZrO3(001):ZrO2"}, "interface": "Cu₃Au(111) on ZrO₂-ended BaZrO₃(001) (cubic perovskite structure)", "metal_structure": "L1₂", "model": "A clean film on a clean face, at 0 K. It is strained to a common cell with at least six of its atoms to a layer, and never to a smaller one or a multiple of that, even where the two lattices match, so it usually meets the face at many different sites. The work of adhesion is the work to part them, or twice the metal's surface energy if that is less. The contact angle follows from it by the Young–Dupré equation.", "method": "r²SCAN+rVV10 with PAW at 450 eV, in the DFT code. The learned potential PET-MAD searched for the face's reconstruction and the film's placing, and DFT relaxed the lowest that it found, with the ceramic's lower half held and the film's outer layers rigid. There is no dipole correction. Each material's crystal and surface energy, and an insulator's band edges, were calculated once beforehand, and aren't among this design's timed runs.", "check_against_measurements": {"summary": "The work of adhesion was compared with published wetting, mostly read at second hand (Harding 1970, Ogino 1973, Li 1992, Gladkikh 2015, and others). Nearly all is of liquid drops, whose works were divided by 0.78, the median ratio of the liquids' measured tensions to the calculated surface energies. On 46 pairs, changes were 0.73 J/m² off, against 0.84 for predicting none, but changes of substrate alone were no better than predicting none, and Fe, Co and Ni on silica came out about 1 J/m² too low. So the least change is supported only for a change of metal. A single contact angle, fitted to all pairs, does better, at 0.60. Pairs that reacted in the laboratory were left out, though some are allowed here, such as Ti on MgO. The angle was not scored, and the height and the barrier are unchecked. Three pairs that were found later, on Y₂O₃ and BaTiO₃, were missed by 0.4 to 0.6 J/m², and leave those figures nearly as they are. Only 16 of the listed crystals were compared, so the rest are unchecked, as are films of Sb, Bi and compounds.", "properties": {"work of adhesion": {"bar": "missed, with an error in a change of 0.73 J/m² where at most 0.45 was allowed, and 73% of signs right where 80% were needed", "least_change_taken_as_resolved": "0.8 J/m²"}}, "failed": {"a work of adhesion's change between two substrates": "an error in a change of 0.68 J/m², against a bar of 0.45 and 0.60 for predicting no change"}}, "warnings": ["To fit the cell, the film is strained by over 7% in one direction, far more than a thick film would hold. The work to part is that strained film's, while the metal's surface energy, which sets the contact angle and caps the work of adhesion, is the unstrained one.", "The film is perfectly ordered, and none of its elements is let gather at a face. Its contact angle is only formal."], "work_of_adhesion_J_per_m2": 1.12, "work_to_part_J_per_m2": 1.12, "work_to_part_before_sides_relax_J_per_m2": 1.58, "work_to_part_by_PET_MAD_J_per_m2": 0.77, "given_back_as_sides_relax_J_per_m2": {"film": 0.32, "ceramic": 0.14}, "contact_angle_degrees": 108, "metal_surface_energy_J_per_m2": 1.63, "ceramic_surface_energy_mean_of_both_faces_J_per_m2": 1.36, "first_layer_above_highest_ceramic_atom_angstrom": 2.26, "first_layer_to_nearest_ceramic_atom": {"Au–Ba": {"least_angstrom": 4.93, "mean_angstrom": 5.25, "film_atoms": 3, "film_atoms_near_the_least": 1, "near_means_within_angstrom": 0.35}, "Au–O": {"least_angstrom": 2.72, "mean_angstrom": 3.13, "film_atoms": 3, "film_atoms_near_the_least": 1, "near_means_within_angstrom": 0.35}, "Au–Zr": {"least_angstrom": 2.85, "mean_angstrom": 2.99, "film_atoms": 3, "film_atoms_near_the_least": 2, "near_means_within_angstrom": 0.35}, "Cu–Ba": {"least_angstrom": 4.43, "mean_angstrom": 4.77, "film_atoms": 9, "film_atoms_near_the_least": 6, "near_means_within_angstrom": 0.35}, "Cu–O": {"least_angstrom": 2.1, "mean_angstrom": 2.68, "film_atoms": 9, "film_atoms_near_the_least": 5, "near_means_within_angstrom": 0.35}, "Cu–Zr": {"least_angstrom": 2.99, "mean_angstrom": 3.23, "film_atoms": 9, "film_atoms_near_the_least": 7, "near_means_within_angstrom": 0.35}}, "in_the_top_angstrom_of_a_cell_of_the_bare_face": "2 O and 1 Zr", "area_angstrom2": 70.3, "film_principal_strains": [0.0639, -0.0786], "angle_as_laid_between_film_shortest_in_plane_bond_and_face_shortest_repeat_degrees": 0.0, "k_mesh": [4, 3, 1], "electron_barrier_with_HSE06_edges_eV": 1.59, "ceramic_HSE06_gap_on_its_mesh_eV": 4.71, "barrier_range_over_the_middle_atoms_eV": 0.49, "barrier_definition": "The bulk's HSE06 conduction edge, lined up on the electrostatic potential at the slab's middle atoms, less the slab's r²SCAN+rVV10 Fermi level. The range is the span of those atoms' line-ups. That span is between single sites of a thin, relaxed slab, and isn't the mean's error. In 173 test designs the innermost atoms alone moved the mean by at most about 0.25 eV.", "bulk_HSE06_and_r2SCAN_edges_seconds_on_16_CPUs": 10, "crystals": ["Cu₃Au is indexed in Pm-3m, with a = 3.716 Å, as DFT relaxed it. It started from the Crystallography Open Database's entry 9013496, which PET-MAD relaxed first."], "structure_relaxed_by_PET_MAD": {"cell_angstrom": [[-8.387, 0.0, 0.0], [-4.193, -8.387, 0.0], [0.0, 0.0, 26.315]], "elements": ["Ba", "Ba", "Ba", "Ba", "O", "O", "O", "O", "Zr", "Zr", "Zr", "Zr", "O", "O", "O", "O", "O", "O", "O", "O", "Ba", "Ba", "Ba", "Ba", "O", "O", "O", "O", "Zr", "Zr", "Zr", "Zr", "O", "O", "O", "O", "O", "O", "O", "O", "Cu", "Cu", "Cu", "Cu", "Cu", "Cu", "Cu", "Cu", "Cu", "Au", "Au", "Au", "Cu", "Cu", "Cu", "Cu", "Cu", "Cu", "Cu", "Cu", "Cu", "Au", "Au", "Au", "Cu", "Cu", "Cu", "Cu", "Cu", "Cu", "Cu", "Cu", "Cu", "Au", "Au", "Au", "Cu", "Cu", "Cu", "Cu", "Cu", "Cu", "Cu", "Cu", "Cu", "Au", "Au", "Au"], "positions_angstrom": [[-8.388, -4.197, 5.616], [-4.195, -4.197, 5.616], [-4.195, -0.003, 5.616], [-8.388, -0.003, 5.616], [-6.288, -2.093, 5.5], [-2.095, -2.093, 5.5], [-6.288, -6.286, 5.5], [-10.482, -6.286, 5.5], [-6.29, -2.097, 7.541], [-2.097, -2.097, 7.541], [-6.29, -6.29, 7.541], [-10.483, -6.29, 7.541], [-8.387, -2.097, 7.541], [-4.193, -2.097, 7.541], [-8.387, -6.29, 7.541], [-4.193, -6.29, 7.541], [-6.29, -4.193, 7.541], [-2.097, -4.193, 7.541], [-2.097, 0.0, 7.541], [-6.29, 0.0, 7.541], [-8.386, -4.193, 9.72], [-4.192, -4.192, 9.721], [-4.184, 0.0, 9.746], [-0.007, 0.001, 9.748], [-6.281, -2.0, 9.734], [-2.099, -2.098, 9.705], [-6.293, -6.284, 9.705], [-10.475, -6.381, 9.734], [-6.287, -2.134, 11.761], [-2.099, -2.1, 11.748], [-6.291, -6.286, 11.748], [-10.48, -6.253, 11.762], [-8.385, -2.026, 11.791], [-4.184, -2.051, 11.814], [-8.377, -6.332, 11.817], [-4.192, -6.356, 11.793], [-6.288, -4.197, 11.519], [-2.094, -4.187, 11.52], [-6.29, -8.385, 11.512], [-10.462, -8.385, 11.947], [-12.612, -4.215, 14.323], [-16.718, -6.799, 13.879], [-8.46, -1.601, 13.833], [-14.649, -5.593, 14.653], [-14.611, 0.003, 14.058], [-10.454, -2.783, 14.654], [-12.654, -6.777, 13.837], [-12.524, -1.58, 13.877], [-16.802, -4.162, 14.317], [-14.698, -2.78, 14.53], [-10.505, -5.592, 14.526], [-10.507, 0.002, 14.235], [-14.526, -1.32, 16.601], [-10.318, -4.23, 16.666], [-14.51, -7.128, 16.608], [-16.661, -2.716, 16.387], [-12.466, -5.656, 16.391], [-12.527, 0.007, 15.918], [-14.51, -4.142, 16.667], [-18.718, -7.054, 16.599], [-10.316, -1.244, 16.609], [-8.177, 0.007, 15.944], [-12.386, -2.71, 16.462], [-16.58, -5.66, 16.462], [-16.0, -4.185, 18.67], [-11.806, -6.98, 18.67], [-11.806, -1.389, 18.67], [-13.903, -2.787, 18.67], [-18.096, -5.582, 18.67], [-9.71, 0.008, 18.67], [-16.0, -1.389, 18.67], [-11.806, -4.185, 18.67], [-16.0, -6.98, 18.67], [-13.903, -5.582, 18.67], [-13.903, 0.008, 18.67], [-9.71, -2.787, 18.67], [-13.204, -4.185, 20.815], [-17.397, -6.98, 20.815], [-9.011, -1.389, 20.815], [-15.301, -5.582, 20.815], [-15.301, 0.008, 20.815], [-11.107, -2.787, 20.815], [-13.204, -6.98, 20.815], [-13.204, -1.389, 20.815], [-17.397, -4.185, 20.815], [-15.301, -2.787, 20.815], [-11.107, -5.582, 20.815], [-11.107, 0.008, 20.815]]}, "structure_relaxed_by_DFT": {"cell_angstrom": [[-8.387, 0.0, 0.0], [-4.193, -8.387, 0.0], [0.0, 0.0, 26.315]], "elements": ["Ba", "Ba", "Ba", "Ba", "O", "O", "O", "O", "Zr", "Zr", "Zr", "Zr", "O", "O", "O", "O", "O", "O", "O", "O", "Ba", "Ba", "Ba", "Ba", "O", "O", "O", "O", "Zr", "Zr", "Zr", "Zr", "O", "O", "O", "O", "O", "O", "O", "O", "Cu", "Cu", "Cu", "Cu", "Cu", "Cu", "Cu", "Cu", "Cu", "Au", "Au", "Au", "Cu", "Cu", "Cu", "Cu", "Cu", "Cu", "Cu", "Cu", "Cu", "Au", "Au", "Au", "Cu", "Cu", "Cu", "Cu", "Cu", "Cu", "Cu", "Cu", "Cu", "Au", "Au", "Au", "Cu", "Cu", "Cu", "Cu", "Cu", "Cu", "Cu", "Cu", "Cu", "Au", "Au", "Au"], "positions_angstrom": [[-8.388, -4.197, 5.616], [-4.195, -4.197, 5.616], [-4.195, -0.003, 5.616], [-8.388, -0.003, 5.616], [-6.288, -2.093, 5.5], [-2.095, -2.093, 5.5], [-6.288, -6.286, 5.5], [-10.482, -6.286, 5.5], [-6.29, -2.097, 7.541], [-2.097, -2.097, 7.541], [-6.29, -6.29, 7.541], [-10.483, -6.29, 7.541], [-8.387, -2.097, 7.541], [-4.193, -2.097, 7.541], [-8.387, -6.29, 7.541], [-4.193, -6.29, 7.541], [-6.29, -4.193, 7.541], [-2.097, -4.193, 7.541], [-2.097, 0.0, 7.541], [-6.29, 0.0, 7.541], [-8.386, -4.193, 9.711], [-4.193, -4.192, 9.712], [-4.186, 0.001, 9.744], [-0.006, 0.001, 9.744], [-6.281, -1.976, 9.726], [-2.1, -2.091, 9.691], [-6.294, -6.292, 9.691], [-10.473, -6.407, 9.726], [-6.288, -2.13, 11.743], [-2.095, -2.102, 11.716], [-6.289, -6.282, 11.716], [-10.481, -6.253, 11.743], [-8.388, -2.017, 11.816], [-4.184, -2.045, 11.84], [-8.377, -6.337, 11.841], [-4.195, -6.363, 11.814], [-6.289, -4.194, 11.48], [-2.095, -4.188, 11.479], [-6.294, -8.385, 11.507], [-10.466, -8.384, 11.978], [-12.62, -4.216, 14.345], [-16.722, -6.783, 13.89], [-8.468, -1.59, 13.874], [-14.657, -5.581, 14.649], [-14.604, 0.005, 14.108], [-10.465, -2.791, 14.65], [-12.662, -6.783, 13.874], [-12.529, -1.589, 13.888], [-16.815, -4.154, 14.345], [-14.709, -2.791, 14.513], [-10.515, -5.581, 14.511], [-10.518, 0.007, 14.231], [-14.527, -1.318, 16.561], [-10.329, -4.23, 16.639], [-14.532, -7.123, 16.58], [-16.664, -2.713, 16.403], [-12.472, -5.658, 16.399], [-12.522, 0.008, 15.966], [-14.523, -4.144, 16.641], [-18.722, -7.051, 16.563], [-10.34, -1.248, 16.581], [-8.199, 0.008, 16.012], [-12.401, -2.713, 16.45], [-16.595, -5.66, 16.449], [-15.998, -4.19, 18.632], [-11.805, -6.986, 18.632], [-11.805, -1.395, 18.632], [-13.901, -2.793, 18.632], [-18.094, -5.588, 18.632], [-9.708, 0.003, 18.632], [-15.998, -1.395, 18.632], [-11.805, -4.19, 18.632], [-15.998, -6.986, 18.632], [-13.901, -5.588, 18.632], [-13.901, 0.003, 18.632], [-9.708, -2.793, 18.632], [-13.202, -4.19, 20.778], [-17.396, -6.986, 20.778], [-9.009, -1.395, 20.778], [-15.299, -5.588, 20.778], [-15.299, 0.003, 20.778], [-11.106, -2.793, 20.778], [-13.202, -6.986, 20.778], [-13.202, -1.395, 20.778], [-17.396, -4.19, 20.778], [-15.299, -2.793, 20.778], [-11.106, -5.588, 20.778], [-11.106, 0.003, 20.778]]}, "notes_on_the_results": {"warnings": ["The ceramic's top, from which the height is taken, is at its highest O, and 0.28 Å above the bare face's. Of the atoms in its outer 1 Å, 5 of 8 O have risen by 0.11 to 0.28 Å and 3 of 8 O have sunk by 0.20 to 0.22 Å. The rest have kept their heights within 0.1 Å."]}, "run_times": ["search of a film's placings with PET-MAD (88 atoms): 124 s on 16 vCPUs (AMD EPYC).", "r²SCAN+rVV10 relaxation of a slab, 5 runs (40 to 88 atoms): 43 to 457 s each on 16 vCPUs (AMD EPYC, Intel Xeon).", "r²SCAN+rVV10 levels of a slab (88 atoms): 100 s on 16 vCPUs (AMD EPYC)."]}